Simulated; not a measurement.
{"formula": "C4H4IN3", "space_group": "Cmce", "property": "electric field gradients and quadrupole couplings", "method": {"name": "r²SCAN+rVV10", "program": "dft", "known_error": "In our tests on 74 crystals, 83 quadrupole couplings of various elements lay typically 10% from the measured ones, and within 25% four times in five, though small ones can be far off."}, "notes": ["The gradients are for atoms at rest. Vzz is the tensor's principal value of largest size. A coupling is the size of eQVzz/h, for the isotope's tabulated quadrupole moment Q (Stone, IAEA, INDC(NDS)-0833, 2021). A site's number counts its element's sites in the structure's order.", "Spin–orbit coupling is left out, which can move the gradients at and beside I. In our tests it moved some heavy elements' by next to nothing, and Bi's in Bi₂Se₃ by over half.", "Our tests had no ²H, and no ¹⁴N in a molecule. Where water or a CH₃, NH₃ or NH₄ group turns, a measured coupling is an average, and can be far smaller.", "The remaining notes are on the crystal's structure and ground state.", "In a crystal of molecules, the gap in r²SCAN+rVV10 was typically 35 to 45% narrower than by G₀W₀ in our tests."], "caution": "Some of these results are doubtful; see the notes after them.", "values": {"sites": {"C1": {"Vzz_1e21_V_per_m2": 2.44, "asymmetry": 0.95}, "C2": {"Vzz_1e21_V_per_m2": 2.48, "asymmetry": 0.19}, "C3": {"Vzz_1e21_V_per_m2": 3.65, "asymmetry": 0.47}, "H1": {"Vzz_1e21_V_per_m2": 3.12, "asymmetry": 0.18, "isotope": "2H", "quadrupole_coupling_size_MHz": 0.216, "highest_NQR_line_MHz": 0.171}, "H2": {"Vzz_1e21_V_per_m2": 2.75, "asymmetry": 0.06, "isotope": "2H", "quadrupole_coupling_size_MHz": 0.19, "highest_NQR_line_MHz": 0.146}, "N1": {"Vzz_1e21_V_per_m2": -6.92, "asymmetry": 0.38, "isotope": "14N", "quadrupole_coupling_size_MHz": 3.42, "highest_NQR_line_MHz": 2.89}, "N2": {"Vzz_1e21_V_per_m2": -7.67, "asymmetry": 0.13, "isotope": "14N", "quadrupole_coupling_size_MHz": 3.79, "highest_NQR_line_MHz": 2.97}, "I": {"Vzz_1e21_V_per_m2": 113, "asymmetry": 0.13, "Vzz_axis": "towards a neighbouring C", "isotope": "127I", "quadrupole_coupling_size_MHz": 1884, "highest_NQR_line_MHz": 563}}}, "structure": {"cell": {"a": 7.794, "b": 8.217, "c": 17.863}, "sites": [["C", "8f", 0, 0.0714, 0.1463], ["C", "8f", 0, 0.1796, 0.9493], ["C", "16g", 0.1523, -0.0052, 0.8805], ["H", "16g", 0.1129, 0.1606, 0.5201], ["H", "16g", 0.2241, 0.0542, 0.3637], ["N", "8f", 0, 0.1904, 0.4947], ["N", "16g", 0.154, 0.1193, 0.9277], ["I", "8f", 0, 0.2664, 0.2211]], "relaxed_in": "r²SCAN+rVV10", "starting_structure": "a measured one from the Crystallography Open Database"}, "ground_state": {"method": "r²SCAN+rVV10", "program": "dft", "energy_above_hull_meV_per_atom": 257, "magnetic_order": "none"}, "notes_on_the_results": {"notes": ["Among the atoms of I, Vzz lies along 2 different directions.", "By Löwdin's projections, I's p orbital along the axis of Vzz holds 1.08 electrons, and the two across it 1.95 each on average. These counts move charge from anions to cations, so they compare only between sites with like neighbours, and to about 0.03 electron. In our tests such counts followed large changes of a gradient, but not always those of about 10%.", "Where the asymmetry is near 1, Vzz's sign and axis say little.", "The remaining notes are on the crystal's structure and ground state.", "Its volume ends 6% smaller than in the measured structure from which it began. The calculation leaves out thermal and zero-point expansion."]}, "run_times": {"this_property": ["r²SCAN+rVV10 single point with electric field gradients (48 atoms, 100 k-points): 14 s on 16 vCPUs (AMD EPYC).", "r²SCAN+rVV10 single point (48 atoms, 100 k-points): 15 s on 16 vCPUs (AMD EPYC).", "Together these used 7.7 vCPU-minutes."]}}